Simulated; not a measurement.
{"formula": "Au3InGe", "space_group": "P2_1/m", "property": "electric field gradients and quadrupole couplings", "method": {"name": "r²SCAN", "program": "dft", "known_error": "These runs use's own PAW data, which differ from the ground state's."}, "notes": ["The gradients are for atoms at rest. Vzz is the tensor's principal value of largest size. A coupling is the size of eQVzz/h, for the isotope's tabulated quadrupole moment Q (Stone, IAEA, INDC(NDS)-0833, 2021). A site's number counts its element's sites in the structure's order.", "Spin–orbit coupling is left out, which can move the gradients at and beside Au and In. In our tests it moved some heavy elements' by next to nothing, and Bi's in Bi₂Se₃ by over half."], "caution": "Some of these results are doubtful; see the notes after them.", "structure": {"cell": {"a": 5.047, "b": 7.094, "c": 5.742, "beta": 98.36}, "sites": [["Au", "2e", 0.0275, 0.25, 0.0488], ["Au", "4f", 0.3403, 0.551, 0.2906], ["In", "2e", 0.1365, 0.25, 0.5701], ["Ge", "2e", 0.5464, 0.25, 0.1324]], "relaxed_in": "r²SCAN", "starting_structure": "a calculated one from the Alexandria database"}, "values": {"sites": {"Au1": {"Vzz_1e21_V_per_m2": -12.1, "asymmetry": 0.39, "Vzz_axis": "at 36° to its shortest bond (to Ge)", "isotope": "197Au", "quadrupole_coupling_size_MHz": 161, "highest_NQR_line_MHz": 82.3}, "Au2": {"Vzz_1e21_V_per_m2": 16.7, "asymmetry": 0.48, "Vzz_axis": "at 64° to its shortest bond (to Ge)", "isotope": "197Au", "quadrupole_coupling_size_MHz": 221, "highest_NQR_line_MHz": 115}, "In": {"Vzz_1e21_V_per_m2": -7.75, "asymmetry": 0.61, "isotope": "115In", "quadrupole_coupling_size_MHz": 145, "highest_NQR_line_MHz": 23.4}, "Ge": {"Vzz_1e21_V_per_m2": 13.0, "asymmetry": 0.74, "isotope": "73Ge", "quadrupole_coupling_size_MHz": 61.5, "highest_NQR_line_MHz": 9.77}}}, "ground_state": {"method": "r²SCAN", "program": "dft", "energy_above_hull_meV_per_atom": 97, "magnetic_order": "none"}, "notes_on_the_results": {"notes": ["By Löwdin's projections in the DFT code, Au1's d orbitals hold 9.65 electrons, and dxy + dx²−y² − (dxz + dyz)/2 − dz² is +0.10, with z along the axis of Vzz; Au2's d orbitals hold 9.66 electrons, and dxy + dx²−y² − (dxz + dyz)/2 − dz² is 0.00, with z along the axis of Vzz. These counts move charge from anions to cations, so they compare only between sites with like neighbours, and to about 0.03 electron. A positive imbalance makes Vzz more positive, but uneven p orbitals, which aren't counted, often outweigh it.", "The gradient at Au1 and Au2 is less sure than the known error says. Those of linear gold(I) were 11 to 38% too small, and those of square-planar gold(III) up to 1.9 mm/s off, most of all where the measured one is near zero.", "At In and Ge, a coarser mesh of k-points may change the gradient by up to a quarter, or by 0.04 × 10²¹ V/m² where it is small."]}, "run_times": {"this_property": ["r²SCAN single point with electric field gradients (10 atoms, 1,920 k-points): 30 s on 16 vCPUs (AMD EPYC).", "r²SCAN single point with electric field gradients on a coarser k-mesh as a check (10 atoms, 864 k-points): 2.4 min on 4 vCPUs (Intel Xeon).", "r²SCAN single point (10 atoms, 420 k-points): 20 s on 16 vCPUs (AMD EPYC).", "Together these used 23 vCPU-minutes."]}}